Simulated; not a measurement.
{"formula": "Pd2AgS", "space_group": "P2_1/c", "property": "orbital make-up of the electronic states", "method": {"name": "r²SCAN, with Löwdin's projections of the states", "program": "our DFT code", "known_error": "In our tests on 61 crystals, our DFT code and VASP agreed within 0.05 eV on a centre and 1 point on a share nine times in ten, but another choice of orbitals often changes a share by 10 to 60% of itself, and typically moves a centre by 0.1 eV, or by 0.3 for an early metal's d and 0.7 for a metal's p."}, "notes": ["Our DFT code projects the states on free atoms' orbitals, made orthogonal by Löwdin's method, and our own script averages over energy, so counts and shares are approximate.", "A shell's centre is the mean energy of the middle 80% of its filled states, over all its element's atoms, and its marks are the means around their 10% and 90% points. Its count includes its share of the bonds, so a formally empty shell has one too.", "Energies are from the Fermi level, and states are counted down to −12 eV, or −17 for S 3p. A shell may have gaps between its marks, so its centre is a mean and needn't be a level. Weight in a distant band can pull a mark far out, and the centre too.", "Densities of states are of both spins, and are converged to about 5%, except beside narrow peaks and in dips. Those at the Fermi level are averaged over about 0.1 eV, so beside a steep edge they take in its tail.", "The rest of the states lies in shells that aren't named, such as most elements' outer s, or in no orbital, as between the atoms. Most metals' empty p shells aren't projected on, so their neighbours' counts and shares take in part of that weight."], "values": {"filled_shells": {"Pd 4d": {"electrons_per_atom": 9.2, "centre_eV": -2.72, "lower_mark_eV": -5.4, "upper_mark_eV": -1.1}, "Ag 4d": {"electrons_per_atom": 9.9, "centre_eV": -4.24, "lower_mark_eV": -5.3, "upper_mark_eV": -2.5}, "S 3p": {"electrons_per_atom": 4.4, "centre_eV": -4.83, "lower_mark_eV": -6.9, "upper_mark_eV": -0.8}}, "states_at_the_fermi_level_per_eV_per_atom": 0.52, "mean_states_per_eV_per_atom_in_ranges_from_the_fermi_level": {"−1.5 to 0 eV": 0.75, "−0.3 to 0 eV": 0.52, "0 to 0.3 eV": 0.43, "0 to 1.5 eV": 0.34}, "shares_at_the_fermi_level_percent": {"Pd 4d": 47, "S 3p": 29, "Ag 4d": 4, "the rest": 20}, "states_at_the_fermi_level_per_eV_per_atom_of_its_element": {"Pd 4d": 0.49, "Ag 4d": 0.074, "S 3p": 0.61}}, "structure": {"cell": {"a": 8.974, "b": 4.926, "c": 6.007, "beta": 98.01}, "sites": [["Pd", "4e", 0.1353, 0.247, 0.4234], ["Pd", "4e", 0.3217, 0.7509, 0.4636], ["Ag", "4e", 0.4123, 0.2309, 0.7313], ["S", "4e", 0.1297, 0.6101, 0.6746]], "relaxed_in": "r²SCAN", "starting_structure": "a calculated one from the Alexandria database"}, "ground_state": {"method": "r²SCAN", "program": "our DFT code", "energy_above_hull_meV_per_atom": 82, "magnetic_order": "none"}, "notes_on_the_results": {"notes": ["Within 1.5 eV of the Fermi level the density of states, per eV and atom and averaged over about 0.1 eV, is highest (1.10) at −1.35 eV. Within 1.5 eV of the Fermi level it is lowest (0.25) at the upper end of that range."]}, "run_times": {"this_property": ["Our DFT code, r²SCAN single point with density of states (16 atoms, 168 k-points, 1,144-point k-mesh for the density of states): 74 s on 16 vCPUs (Intel Xeon)."]}}